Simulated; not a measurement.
{"formula": "V2Pd8Ge", "space_group": "Immm", "property": "relaxed structure and formation energy", "method": {"name": "r²SCAN", "program": "dft", "known_error": "On magnetic metals in our tests, it missed measured formation enthalpies by 0.08 eV per atom and volumes by 2% on average. Its competing phases and elements may have used any of our builds. Put on one zero, their energies agreed within 0.13 meV per atom in nine of ten, but about one magnetic run in fifty ended in another state."}, "notes": ["A learned potential took the relaxation's first steps, and DFT finished it. No distortion of lower symmetry was looked for, except any that an order of spins or orbitals brings, so the crystal may be unstable against one.", "The hull is built from a list of measured and predicted phases of these elements, in the same method. Most of those were relaxed by a learned potential and then loosely by DFT, which in a few left the potential's cell as it was.", "In our tests the cohesive energies of 22 transition metals missed by 0.4 eV per atom on average, and a compound carries its elements' errors in proportion.", "The states at the Fermi level are averaged over about 0.1 eV.", "A label such as Pd1 counts that element's sites, in the structure's order.", "The formation energy is relative to bcc V, fcc Pd (ferromagnetic in r²SCAN, unlike the real metal; the moments lower that metal by about 10 meV per Pd atom) and diamond Ge.", "Our list of phases has no other structure of this formula, so none was compared.", "r²SCAN can give a metal moments that are too large, or that the real one lacks, and can choose the wrong order."], "values": {"formation_energy_eV_per_atom": -0.284, "energy_above_hull_meV_per_atom": 62, "cohesive_energy_eV_per_atom": 4.47, "band_gap_eV": 0.0, "states_at_fermi_level_per_eV_per_atom": 0.67, "unenhanced_sommerfeld_coefficient_mJ_per_K2_per_mol_of_atoms": 1.58, "density_g_per_cm3": 10.26, "volume_Å3_per_atom": 15.09, "magnetic_order": "antiferromagnetic", "kind_of_order_is_decided_in_this_method": true, "net_moment_μB_per_formula_unit": 0.0, "dimensions_of_bonding": 3, "is_polar": false, "nearest_neighbours_Å": {"Pd–Ge": 2.38, "Pd–Pd": 2.66, "V–Pd": 2.67}, "neighbours": {"V": "12 Pd at 2.67 to 2.89 Å [anticuboctahedron]", "Pd1": "2 Ge at 2.65 Å, 8 Pd at 2.72 to 2.91 Å and 2 V at 2.89 Å", "Pd2": "8 Pd (2 at 2.70, 4 at 2.73 and 2 at 2.86 Å) and 4 V (2 at 2.76 and 2 at 2.82 Å) [anticuboctahedron]", "Pd3": "1 Ge at 2.38 Å, 7 Pd at 2.66 to 2.98 Å and 3 V (2 at 2.67 and 1 at 2.71 Å)", "Ge": "8 Pd (4 at 2.38 and 4 at 2.65 Å) [cube]"}, "shortest_distances_of_other_pairs_Å": {"V–V": 3.91}, "lowest_mixture_of_other_formulas": [{"formula": "VPd3", "space_group": "I4/mmm", "share_of_atoms": 0.5, "formation_energy_eV_per_atom": -0.278, "structure_is_from": "the Materials Project"}, {"formula": "Pd21Ge8", "space_group": "I4_1/a", "share_of_atoms": 0.33, "formation_energy_eV_per_atom": -0.468, "structure_is_from": "the Materials Project"}, {"formula": "VPd2", "space_group": "Immm", "share_of_atoms": 0.171, "formation_energy_eV_per_atom": -0.314, "structure_is_from": "the Materials Project"}], "energy_above_that_mixture_meV_per_atom": 62}, "structure": {"cell": {"a": 4.419, "b": 5.637, "c": 13.328}, "sites": [["V", "4i", 0, 0, 0.1911], ["Pd", "4g", 0, 0.2416, 0], ["Pd", "4j", 0.5, 0, 0.3156], ["Pd", "8l", 0, 0.2643, 0.3606], ["Ge", "2c", 0.5, 0.5, 0]], "relaxed_in": "r²SCAN", "before_relaxation": {"source": "a calculated one from the Alexandria database", "space_group": "Immm", "cell": {"a": 4.447, "b": 5.66, "c": 13.389}, "sites": [["V", "4i", 0, 0, 0.1908], ["Pd", "4g", 0, 0.2406, 0], ["Pd", "4j", 0.5, 0, 0.3149], ["Pd", "8l", 0, 0.2651, 0.3599], ["Ge", "2c", 0.5, 0.5, 0]]}}, "run_times": {"relaxation_and_ground_state": ["The learned potential PET-OMat, first guess at the structure, which DFT may not use (11 atoms): 8 s on 4 vCPUs (AMD EPYC).", "r²SCAN single point, 2 runs (11 atoms): 8 s (320 k-points, light settings) and 9 s (64 k-points, spin-polarised) on 4 vCPUs (AMD EPYC).", "r²SCAN single point, 15 runs (spin-polarised): from 10 s (11 atoms, 432 k-points, light settings) to 89 s (22 atoms, 240 k-points, light settings) on 16 vCPUs, summing to 9.3 min.", "r²SCAN relaxation, 2 runs (spin-polarised, 5 steps): 12 s (11 atoms, 240 k-points) and 41 s (22 atoms, 120 k-points) on 16 vCPUs.", "r²SCAN single point with band energies (22 atoms, 270 k-points, bands at 152 k-points, spin-polarised): 56 s on 16 vCPUs (AMD EPYC).", "Together these used 3.0 vCPU-hours."]}}